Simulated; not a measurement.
{"formula": "Ba2Sr6PdPt", "space_group": "Fm-3m", "property": "magnetic ground state among collinear orders", "method": {"name": "r²SCAN", "program": "dft", "known_error": "On metals with no moment on V to Ni or in an f shell in our tests, it told rightly whether a magnet has a net moment or is an antiferromagnet in 4 of 7, gave moments to 7 of 18 that have no magnetic order, and made weak magnets' moments several times too large. Its competing phases and elements may have used any of our builds. Put on one zero, their energies agreed within 0.13 meV per atom in nine of ten, but about one magnetic run in fifty ended in another state."}, "notes": ["The moments are spins alone, and a site's is that within a sphere whose radius is about 0.4 of its atom's shortest bond.", "The values with spin–orbit coupling rest on a further run, with no atom moved and the spins started along c. All the others leave it out."], "caution": "Some of these results are doubtful; see the notes after them.", "structure": {"cell": {"a": 12.258}, "sites": [["Ba", "8c", 0.25, 0.25, 0.25], ["Sr", "24e", 0.2524, 0, 0], ["Pd", "4a", 0, 0, 0], ["Pt", "4b", 0.5, 0.5, 0.5]], "relaxed_in": "r²SCAN", "starting_structure": "a calculated one from the Alexandria database"}, "values": {"magnetic_order": "ferromagnetic", "kind_of_order_is_decided_in_this_method": true, "net_moment_μB_per_formula_unit": 0.63, "magnetisation_T": 0.016, "site_moments_μB": {"Ba": 0.09}, "spin_polarisation_at_fermi_level_percent": -28, "with_spin_orbit": {"net_spin_moment_μB_per_formula_unit": 0.66}, "without_it_on_the_same_k_points": {"net_spin_moment_μB_per_formula_unit": 0.61}, "list_of_orders": [{"order": "parallel spins", "energy_meV_per_magnetic_atom": 0}, {"order": "no moments", "energy_meV_per_magnetic_atom": 4.0}]}, "ground_state": {"method": "r²SCAN", "program": "dft", "energy_above_hull_meV_per_atom": 31}, "notes_on_the_results": {"notes": ["By their coarse meshes of k-points, the list's energies can be several meV off.", "The polarisation is averaged over about 0.1 eV, and is negative since it favours the minority spin.", "DFT often gives a metal weak moments that the real one lacks, so this one's may not be real.", "This is the lowest state found from four collinear starts. The list's distances and energies, per Ba, are from rougher runs with fewer k-points, on the structure relaxed from parallel spins. With the full k-points, and relaxed only where that promised a gain, the best other state lies 4.7 meV per Ba higher. Most of the moment lies outside the spheres of the atoms that count as magnetic, so these energies aren't couplings between those atoms' spins."]}}